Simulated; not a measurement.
{"formula": "BaFeN2", "space_group": "Cmce", "property": "electric field gradients and quadrupole couplings", "method": {"name": "r²SCAN", "program": "dft", "known_error": "In our tests on 74 crystals, none a known magnet or with a U, 83 quadrupole couplings lay typically 10% from the measured ones, but small ones can be far off, and in four salts with nearly degenerate d orbitals Fe's Mössbauer splittings were mostly 1.6 to 3 times too large."}, "notes": ["The gradients are for atoms at rest. Vzz is the tensor's principal value of largest size. A coupling is the size of eQVzz/h, for the isotope's tabulated quadrupole moment Q (Stone, IAEA, INDC(NDS)-0833, 2021). A site's number counts its element's sites in the structure's order.", "The remaining notes are on the crystal's structure and ground state.", "r²SCAN can choose the wrong magnetic order, or give one to a crystal that really has none."], "caution": "Some of these results are doubtful; see the notes after them.", "values": {"sites": {"Ba": {"Vzz_1e21_V_per_m2": -13.7, "asymmetry": 0.9, "isotope": "137Ba", "quadrupole_coupling_size_MHz": 78.2, "highest_NQR_line_MHz": 44.1}, "Fe": {"Vzz_1e21_V_per_m2": 3.1, "asymmetry": 0.53}, "N1": {"Vzz_1e21_V_per_m2": -1.18, "asymmetry": 0.7, "Vzz_axis": "at 83° to its shortest bond (to Fe)", "isotope": "14N", "quadrupole_coupling_size_MHz": 0.581, "highest_NQR_line_MHz": 0.536}, "N2": {"Vzz_1e21_V_per_m2": 2.66, "asymmetry": 0.82, "isotope": "14N", "quadrupole_coupling_size_MHz": 1.32, "highest_NQR_line_MHz": 1.26}}}, "structure": {"cell": {"a": 5.784, "b": 11.34, "c": 7.709}, "sites": [["Ba", "8f", 0, 0.1609, 0.0619], ["Fe", "8f", 0, 0.0508, 0.6353], ["N", "8e", 0.25, 0.4002, 0.25], ["N", "8f", 0, 0.1092, 0.4111]], "relaxed_in": "r²SCAN", "starting_structure": "a calculated one, made by putting other elements into a structure from the Materials Project or the Crystallography Open Database and relaxing it with the learned potential PET-OMat"}, "ground_state": {"method": "r²SCAN", "program": "dft", "energy_above_hull_meV_per_atom": 0, "magnetic_order": "antiferromagnetic"}, "notes_on_the_results": {"notes": ["By Löwdin's projections, N1's p orbital along the axis of Vzz holds 1.43 electrons, and the two across it 1.36 each on average; N2's p orbital along the axis of Vzz holds 1.29 electrons, and the two across it 1.43 each on average. These counts move charge from anions to cations, so they compare only between sites with like neighbours, and to about 0.03 electron. In our tests an imbalance of under 0.2 electron followed the gradient poorly.", "The gradients are those of the magnetic state, whose order, uneven filling of the orbitals or slight distortion can give a site a gradient or an asymmetry that the structure's symmetry forbids. Where it makes a site's atoms differ, the largest is given. Vzz runs from +2.39 to +2.66 at N2, from −13.7 to −12.1 at Ba and from −2.84 to +3.10 at Fe. An NQR line leaves out the hyperfine field of that order, which would split it.", "Where the asymmetry is near 1, Vzz's sign and axis say little.", "The remaining notes are on the crystal's structure and ground state.", "Learned potentials relaxed some other structures of this formula and put them higher, and DFT didn't calculate them, so one may still be lower.", "In its magnetic order, a distortion shifts atoms by up to 0.06 Å, which is averaged out in the structure that is given.", "Without a U, the gap in r²SCAN of a compound with moments on an open d shell can be several times too narrow."]}, "run_times": {"this_property": ["r²SCAN single point with electric field gradients (16 atoms, 160 k-points, spin-polarised): 57 s on 16 vCPUs (AMD EPYC).", "r²SCAN single point (16 atoms, 160 k-points, spin-polarised): 51 s on 16 vCPUs (AMD EPYC).", "Together these used 29 vCPU-minutes."]}}